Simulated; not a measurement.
{"subject": "Diffusion of one Pt adatom at an A step (with a square microfacet) of Ag(111)", "series": ["Adatoms at an A step (with a square microfacet) of Ag(111), in which the adatom changes", "Pt adatoms at an A step (with a square microfacet) of metals' close-packed faces, in which the substrate's metal changes"], "substrate": "The cell has Ag₈₀ and one adatom, in 11.53 × 11.89 Å at 90°, and is 24.9 Å high. It was cut from the fcc crystal (a = 4.077 Å in r²SCAN+rVV10), with close-packed rows along x, and its lowest 40 atoms are held. The slab is the vicinal (3 2 2) face, whose straight steps have no kinks and lie only four or five rows apart. The clean slab was relaxed in each semilocal method, also from one random shake, which found nothing lower by over 0.02 eV. No other reconstruction was tried, whatever the real face does.", "method": {"r²SCAN+rVV10": "Plane-wave PAW in the DFT code, with a cutoff of 570 eV (the middle of a smooth one), 3 × 3 k-points centred on Γ, Gaussian smearing of 0.15 eV extrapolated to zero, and a dipole correction. Sites and saddles were run without spin, unless a test of each found a lower magnetic state. Each site and saddle is converged to 0.03 eV/Å on DFT's own forces, and each saddle's DFT curvature along its path is negative or nearly zero, unless a doubt says otherwise. Forces had an SCF tolerance of 1e-6 eV an atom, which is looser than the default. Each energy had the default, and the program's search for lower electronic states.", "PBEsol": "Converged in the same way at its own lattice constant (-0.6%), with a cutoff of 420 eV. Its points began at r²SCAN+rVV10's, and it had no search of its own for other sites or paths.", "RPBE": "Converged in the same way at its own lattice constant (+3.3%), with a cutoff of 420 eV. Its points began at r²SCAN+rVV10's, and it had no search of its own for other sites or paths.", "search": "The learned potential PET-MAD-S v1.6.0, corrected to this case's 35 r²SCAN+rVV10 points, proposed the structures. From 19 unlike places it found 8 sites and traced 6 paths between sites, and 2 exchanges with one surface atom, of which DFT followed the lowest if it came within about 0.6 eV of the hops. Every energy here is DFT's, but which sites a saddle joins, and the stability of each point in other directions, rest on that corrected potential.", "left_out": "The energies have no zero-point or thermal part, and no spin–orbit coupling. The cell is neutral, and the surface has no defects but those named."}, "known_errors": ["Against 5 measured barriers along steps, r²SCAN+rVV10's median error is 35% (0.27 eV), and against 10 measured Ehrlich–Schwoebel barriers it is 0.15 eV (120% of their mean size), with 0.68 eV the worst. PBEsol's are 39% and 136%, and RPBE's 30% and 98%. Always guessing the median measured value would err by 18% and 0.05 eV (44%), so both miss our marks. It was noticed afterwards that one measured descent probably counts from a trap at the step's brink. Counted so, r²SCAN+rVV10's median error falls to 0.10 eV (85%), which still misses. Real steps have kinks, at which descent can be easier. On flat faces, mostly of metals, r²SCAN+rVV10's barriers have a median error of 26% against 87 measurements, which misses our mark of 20%.", "Against 26 measured adsorption energies of metal atoms, nearly all on metals, r²SCAN+rVV10's median error is 26% (0.53 eV; always guessing the measured median gives 15%), and it binds too strongly in 21. That misses our mark of 10%.", "A harder search from other starts, begun on another potential, was made for 7 random cases of this sort (1 slower one had not ended, and may do worse). It changed none of 27 barriers by over 0.03 eV, and 1 more had a value in only one of the searches. Rearranged structures are only met by chance, and it met one over 0.1 eV below the usual search's lowest in none of those cases.", "In 4 random cases at steps, one more layer with a finer k-mesh and more vacuum changed barriers by a mean of 0.02 eV (4% of their mean size) and at most 0.05 eV, and adsorption energies by a mean of 0.01 eV (1% or less of their mean size) and at most 0.01 eV. It changed one case's Ehrlich–Schwoebel barriers by more, from +0.09 to -0.06 eV by a hop, and from -0.07 to -0.16 by exchange. Wider terraces weren't tried. "], "meanings": "An adsorption energy is from the clean slab and the free atom, and is negative where the atom binds. The terrace's hop runs along the step, between the first and second rows behind the edge's own. A barrier for descending counts from the lowest site at the brink, or from the terrace's if the brink has none. An Ehrlich–Schwoebel barrier is the descent's saddle less that of the terrace's hop. In an exchange the adatom takes the place of an atom of the edge, and pushes it out to the step's foot. Exchange on the terrace and along the foot isn't covered, though on some (100) faces it is the terrace's easier move.", "doubts": ["Some of these results are doubtful; see the notes after them."], "energies_eV": {"barrier for hopping on the terrace": {"r²SCAN+rVV10": 0.099, "PBEsol": 0.085, "RPBE": 0.085}, "barrier for hopping along the step's foot": {"r²SCAN+rVV10": 0.582, "PBEsol": 0.616, "RPBE": 0.503}, "barrier for descending by a hop": {"r²SCAN+rVV10": 1.019, "PBEsol": 0.99, "RPBE": 0.818}, "Ehrlich–Schwoebel barrier, by a hop": {"r²SCAN+rVV10": 0.816, "PBEsol": 0.79, "RPBE": 0.624}, "barrier for descending by exchange": {"r²SCAN+rVV10": 0.069, "PBEsol": 0.108, "RPBE": 0.092}, "Ehrlich–Schwoebel barrier, by exchange": {"r²SCAN+rVV10": -0.134, "PBEsol": -0.092, "RPBE": -0.102}, "energy at the step's foot, from the terrace": {"r²SCAN+rVV10": -1.062, "PBEsol": -1.052, "RPBE": -0.77}, "adsorption energy at the step's foot": {"r²SCAN+rVV10": -5.178, "PBEsol": -5.355, "RPBE": -4.027}, "adsorption energy in the rearranged structure": {"r²SCAN+rVV10": -5.648}}, "agreement_between_methods": ["The barrier for hopping along the step's foot spans 0.113 eV among these 3 methods, or 20% of their mean size.", "The adsorption energy at the step's foot spans 1.328 eV among these 3 methods, or 27% of their mean size.", "Of descent by a hop and descent by exchange, descent by exchange is lower in r²SCAN+rVV10, PBEsol and RPBE.", "They agree on the sign of each energy that more than one of them gives."], "rates_per_second": {"about": "At 25, 100, 250 and 400 °C, for crossing one copy of that saddle from the site that its barrier counts from, by transition-state theory with no tunnelling or recrossing. Every method takes r²SCAN+rVV10's prefactors, which treat the adatom alone, on a held slab, as a quantum harmonic oscillator. The prefactors haven't been checked against measurements, and an error of 0.1 eV in a barrier changes a rate 49-fold at 25 °C and 5.6-fold at 400 °C.", "hopping on the terrace": {"prefactor": "1.3e12, 1.3e12, 1.3e12, 1.3e12 (from vibrations of 1.2, 2.7 and 3.8 THz at the site, and 2.4 and 3.8 THz across the saddle)", "note": "The barrier is under 3 kT from 100 °C in PBEsol and RPBE, and from 250 °C in r²SCAN+rVV10. The motion is then no longer by separate hops, and the rate is only a scale.", "r²SCAN+rVV10": "2.8e10, 6.2e10, 1.5e11, 2.4e11", "PBEsol": "4.9e10, 9.5e10, 2.0e11, 3.1e11", "RPBE": "4.9e10, 9.5e10, 2.0e11, 3.1e11", "fastest_over_slowest": "1.7, 1.5, 1.4, 1.3"}, "hopping along the step's foot": {"prefactor": "2.6e12, 2.6e12, 2.6e12, 2.6e12 (from vibrations of 2.6, 2.9 and 3.3 THz at the site, and 2.6 and 3.6 THz across the saddle)", "r²SCAN+rVV10": "3.8e2, 3.6e4, 6.4e6, 1.1e8", "PBEsol": "1.0e2, 1.2e4, 3.0e6, 6.3e7", "RPBE": "8.2e3, 4.2e5, 3.7e7, 4.4e8", "fastest_over_slowest": "81, 34, 12, 7"}, "descending by a hop": {"prefactor": "1.5e12, 1.5e12, 1.5e12, 1.5e12 (from vibrations of 1.6, 2.9 and 3.6 THz at the site, and 2.9 and 3.8 THz across the saddle)", "r²SCAN+rVV10": "9.2e-6, 2.7e-2, 2.4e2, 3.6e4", "PBEsol": "2.8e-5, 6.6e-2, 4.5e2, 6.0e4", "RPBE": "2.3e-2, 1.4e1, 2.0e4, 1.2e6", "fastest_over_slowest": "2.5e3, 5.2e2, 86, 32"}, "descending by exchange": {"prefactor": "1.3e12, 1.3e12, 1.3e12, 1.3e12 (assumed to be that for hopping on the terrace, so these rates may be tenfold off or more)", "note": "The barrier is under 3 kT from 25 °C in r²SCAN+rVV10, and from 100 °C in RPBE, and from 250 °C in PBEsol. The motion is then no longer by separate hops, and the rate is only a scale.", "r²SCAN+rVV10": "9.1e10, 1.6e11, 2.9e11, 4.1e11", "PBEsol": "2.0e10, 4.7e10, 1.2e11, 2.1e11", "RPBE": "3.7e10, 7.7e10, 1.7e11, 2.7e11", "fastest_over_slowest": "4.6, 3.4, 2.4, 2"}}, "sites_and_saddles_in_r²SCAN+rVV10": {"terrace site": {"nearest_neighbours_A": "2 Ag at 2.57, 1 Ag at 2.83, 1 Ag at 2.88", "distance_beyond_the_edge's_row_A": -4.89, "height_over_the_edge's_row_A": 1.95, "most_displaced_atom_of_the_slab": "Ag, by 0.26 Å", "adatom's_Bader_charge_e": -0.45, "adatom's_Hirshfeld_moment_muB": 0.0, "change_in_the_work_function_eV": 0.1, "atoms_around_the_adatom_A": "Pt 0.00 0.00 0.00; Ag 1.63 -0.36 -1.95; Ag -1.63 -0.36 -1.95; Ag 0.00 -2.58 -1.16; Ag 0.00 1.99 -2.07; Ag -2.91 -2.77 -1.33; Ag 2.91 -2.77 -1.33; Ag 2.91 2.11 -2.30; Ag -2.91 2.11 -2.30"}, "saddle on the terrace": {"energy_over_the_terrace_site_eV": 0.099, "nearest_neighbours_A": "2 Ag at 2.58, 1 Ag at 2.67", "distance_beyond_the_edge's_row_A": -3.38, "height_over_the_edge's_row_A": 1.99, "most_displaced_atom_of_the_slab": "Ag, by 0.18 Å", "adatom's_Bader_charge_e": -0.45, "adatom's_Hirshfeld_moment_muB": 0.0, "change_in_the_work_function_eV": 0.11, "adatom's_rough_share_of_the_motion_along_the_path": 0.61, "atoms_around_the_adatom_A": "Pt 0.00 0.00 0.00; Ag -1.29 -1.42 -1.73; Ag 0.32 1.22 -2.25; Ag 1.71 -1.27 -1.60; Ag -2.55 1.09 -2.08; Ag 0.26 -3.72 -1.26; Ag 3.17 1.14 -2.16"}, "site at the brink": {"energy_over_the_terrace_site_eV": -0.104, "nearest_neighbours_A": "1 Ag at 2.57, 1 Ag at 2.58, 1 Ag at 2.78, 1 Ag at 2.83", "distance_beyond_the_edge's_row_A": -1.06, "height_over_the_edge's_row_A": 1.79, "most_displaced_atom_of_the_slab": "Ag, by 0.53 Å", "adatom's_Bader_charge_e": -0.46, "adatom's_Hirshfeld_moment_muB": 0.0, "change_in_the_work_function_eV": 0.17, "atoms_around_the_adatom_A": "Pt 0.00 0.00 0.00; Ag 0.77 -1.88 -1.58; Ag -0.97 1.21 -2.06; Ag 1.90 0.92 -1.80; Ag -2.12 -1.25 -1.39; Ag 3.54 -1.42 -1.52; Ag -0.83 -1.16 -3.90"}, "saddle of the descent by a hop": {"energy_over_the_terrace_site_eV": 0.915, "nearest_neighbours_A": "2 Ag at 2.52", "distance_beyond_the_edge's_row_A": 1.07, "height_over_the_edge's_row_A": 1.62, "most_displaced_atom_of_the_slab": "Ag, by 0.16 Å", "adatom's_Bader_charge_e": -0.43, "adatom's_Hirshfeld_moment_muB": 0.0, "change_in_the_work_function_eV": 0.35, "adatom's_rough_share_of_the_motion_along_the_path": 0.92, "atoms_around_the_adatom_A": "Pt 0.00 0.00 0.00; Ag -1.60 0.71 -1.82; Ag 1.60 0.71 -1.82; Ag 0.00 3.07 -2.13; Ag 1.44 -1.49 -3.59; Ag -1.45 -1.49 -3.59"}, "saddle of the descent by exchange": {"energy_over_the_terrace_site_eV": -0.034, "nearest_neighbours_A": "1 Ag at 2.58, 1 Ag at 2.60, 1 Ag at 2.72, 1 Ag at 2.75", "distance_beyond_the_edge's_row_A": -0.75, "height_over_the_edge's_row_A": 1.45, "most_displaced_atom_of_the_slab": "Ag, by 1.23 Å, with its neighbours 1 Pt at 2.58, 1 Ag at 2.60, 1 Ag at 2.70, 1 Ag at 2.87, 1 Ag at 3.05 Å", "adatom's_Bader_charge_e": -0.48, "adatom's_Hirshfeld_moment_muB": 0.0, "change_in_the_work_function_eV": 0.2, "adatom's_rough_share_of_the_motion_along_the_path": 0.34, "atoms_around_the_adatom_A": "Pt 0.00 0.00 0.00; Ag -0.99 -2.07 -1.18; Ag 1.13 1.55 -1.76; Ag -1.76 1.32 -1.60; Ag 2.31 -0.94 -1.17; Ag -3.46 -0.98 -1.19; Ag 1.01 -0.79 -3.61; Ag -1.82 -0.80 -3.61"}, "site at the step's foot": {"energy_over_the_terrace_site_eV": -1.062, "nearest_neighbours_A": "2 Ag at 2.65, 2 Ag at 2.71, 1 Ag at 2.76", "distance_beyond_the_edge's_row_A": 2.33, "height_over_the_edge's_row_A": -0.21, "most_displaced_atom_of_the_slab": "Ag, by 0.14 Å", "adatom's_Bader_charge_e": -0.48, "adatom's_Hirshfeld_moment_muB": 0.0, "change_in_the_work_function_eV": 0.13, "atoms_around_the_adatom_A": "Pt 0.00 0.00 0.00; Ag -1.53 0.11 -2.16; Ag 1.53 0.11 -2.16; Ag -1.47 2.26 -0.20; Ag 1.47 2.26 -0.20; Ag 0.00 -2.30 -1.53; Ag 0.00 2.56 -2.63; Ag 2.89 -2.33 -1.60; Ag -2.89 -2.33 -1.60"}, "saddle along the step's foot": {"energy_over_the_terrace_site_eV": -0.48, "nearest_neighbours_A": "1 Ag at 2.56, 2 Ag at 2.73, 1 Ag at 2.74", "distance_beyond_the_edge's_row_A": 2.95, "height_over_the_edge's_row_A": -0.26, "most_displaced_atom_of_the_slab": "Ag, by 0.31 Å", "adatom's_Bader_charge_e": -0.47, "adatom's_Hirshfeld_moment_muB": 0.0, "change_in_the_work_function_eV": 0.11, "adatom's_rough_share_of_the_motion_along_the_path": 0.72, "atoms_around_the_adatom_A": "Pt 0.00 0.00 0.00; Ag 0.00 0.78 -2.44; Ag -1.44 -1.70 -1.58; Ag 1.44 -1.70 -1.58; Ag 0.00 2.72 -0.31; Ag -2.87 0.71 -2.09; Ag 2.87 0.71 -2.09; Ag -2.87 2.88 -0.29; Ag 2.88 2.89 -0.29"}, "rearranged structure": {"energy_over_the_terrace_site_eV": -1.532, "nearest_neighbours_A": "1 Ag at 2.73, 2 Ag at 2.75, 2 Ag at 2.78, 2 Ag at 2.83, 1 Ag at 2.85", "distance_beyond_the_edge's_row_A": -0.04, "height_over_the_edge's_row_A": -0.11, "most_displaced_atom_of_the_slab": "Ag, by 2.73 Å, with its neighbours 1 Ag at 2.71, 1 Pt at 2.75, 1 Ag at 2.77, 1 Ag at 2.81, 1 Ag at 2.86 Å", "adatom's_Bader_charge_e": -0.52, "adatom's_Hirshfeld_moment_muB": 0.0, "change_in_the_work_function_eV": 0.03, "atoms_around_the_adatom_A": "Pt 0.00 0.00 0.00; Ag -1.44 0.23 -2.30; Ag 1.48 0.24 -2.30; Ag -1.30 -2.36 0.54; Ag -1.42 2.38 -0.26; Ag 1.44 2.37 -0.27; Ag 2.82 -0.06 0.13; Ag 0.11 -2.22 -1.76; Ag -2.84 -0.04 0.16; Ag 0.02 2.71 -2.75; Ag -2.90 -2.24 -1.72; Ag 2.94 -2.24 -1.69"}}, "clean_surface": {"work_function_eV": {"r²SCAN+rVV10": 4.38, "PBEsol": 4.47, "RPBE": 4.13}}, "free_atom": {"moment_muB": {"r²SCAN+rVV10": 2.0, "PBEsol": 2.0, "RPBE": 2.0}, "has_fractional_occupations_in": ["PBEsol"]}, "notes_on_the_results": {"doubts": ["The search met a structure in which the atom has gone beneath the surface, or displaced or reacted with its atoms, and which is 0.47 eV lower in r²SCAN+rVV10. So any barriers are those of a metastable adatom. In r²SCAN+rVV10 that structure is the exchange's end."]}, "run_times": ["r²SCAN+rVV10 relaxation of a bulk metal in the DFT code (1 atoms): 8 s on 8 vCPUs (AMD EPYC).", "r²SCAN+rVV10 relaxation of a clean slab (80 atoms): 582 s on 16 vCPUs (AMD EPYC).", "search for sites and paths on the learned potential PET-MAD-S v1.6.0 (81 atoms): 358 s on 8 vCPUs (AMD EPYC).", "r²SCAN+rVV10 single points that steer the search in the DFT code, 9 runs (81 atoms): 16 to 23 s each on one H100.", "search for sites and paths on the learned potential PET-MAD-S v1.6.0, corrected to the DFT points so far, 5 runs (81 atoms): 221 to 703 s each on 8 vCPUs (AMD EPYC).", "r²SCAN+rVV10 points that settle a minimum, and its search for lower states, in the DFT code, 5 runs (81 atoms): 53 to 81 s each on one H100.", "r²SCAN+rVV10 points that settle a saddle, and its search for lower states, in the DFT code, 6 runs (81 atoms): 56 to 68 s each on one H100.", "r²SCAN+rVV10 single point of a clean slab, with the search for lower states, in the DFT code (80 atoms): 37 s on one H100.", "r²SCAN+rVV10 states of a free atom in the DFT code (1 atoms): 323 s on 8 vCPUs (AMD EPYC).", "r²SCAN+rVV10 single points for the adatom's vibrations in the DFT code, 6 runs (81 atoms): 29 to 42 s each on one H100.", "PBEsol relaxation of a bulk metal in the DFT code (1 atoms): 8 s on 8 vCPUs (AMD EPYC).", "PBEsol relaxation of a clean slab, 2 runs (80 atoms): 45 to 281 s each on 16 vCPUs (AMD EPYC).", "PBEsol single point of a clean slab, with the search for lower states, in the DFT code (80 atoms): 314 s on 16 vCPUs (AMD EPYC).", "PBEsol states of a free atom in the DFT code (1 atoms): 16 s on 8 vCPUs (AMD EPYC).", "PBEsol points that settle a minimum, and its search for lower states, in the DFT code, 3 runs (81 atoms): 32 to 49 s each on one H100.", "PBEsol points that settle a saddle, and its search for lower states, in the DFT code, 6 runs (81 atoms): 32 to 46 s each on one H100.", "RPBE relaxation of a bulk metal in the DFT code (1 atoms): 8 s on 8 vCPUs (AMD EPYC).", "RPBE relaxation of a clean slab, 2 runs (80 atoms): 29 to 292 s each on 16 vCPUs (AMD EPYC).", "RPBE single point of a clean slab, with the search for lower states, in the DFT code (80 atoms): 360 s on 16 vCPUs (AMD EPYC).", "RPBE states of a free atom in the DFT code (1 atoms): 24 s on 8 vCPUs (AMD EPYC).", "RPBE points that settle a minimum, and its search for lower states, in the DFT code, 3 runs (81 atoms): 36 to 44 s each on one H100.", "RPBE points that settle a saddle, and its search for lower states, in the DFT code, 6 runs (81 atoms): 40 to 57 s each on one H100."]}